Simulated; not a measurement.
{"formula": "Sc7Sn", "space_group": "Fm-3m", "property": "altermagnetism and spin splitting", "method": {"name": "r²SCAN", "program": "dft", "known_error": "Its classing of a given order agreed with a second analysis for all 137 antiferromagnets in our tests, so it is as sure as the calculated order and structure."}, "notes": ["The values leave out spin–orbit coupling.", "The remaining notes are on the crystal's structure and ground state.", "r²SCAN can give a metal moments that are too large, or that the real one lacks, and can choose the wrong order."], "caution": "The crystal's structure or ground state is in some doubt; see the notes after the results.", "structure": {"cell": {"a": 9.171}, "sites": [["Sc", "4a", 0, 0, 0], ["Sc", "24d", 0, 0.25, 0.25], ["Sn", "4b", 0.5, 0.5, 0.5]], "relaxed_in": "r²SCAN", "starting_structure": "a calculated one from the Alexandria database"}, "values": {"is_altermagnet": false, "largest_spin_moment_within_a_sphere_μB": 0.49}, "ground_state": {"method": "r²SCAN", "program": "dft", "energy_above_hull_meV_per_atom": 96, "magnetic_order": "antiferromagnetic", "kind_of_order_is_decided_in_this_method": false}, "notes_on_the_results": {"notes": ["In the calculated order, spins are opposed in 1/3 of the Sc2–Sc2 pairs at 4.59 Å and in 2/3 at 6.48 Å. An element's sites are numbered as they come in the structure. The real crystal's pattern can be another.", "It isn't an altermagnet, since a translation takes one spin's atoms to the other's, which makes the two spins' bands the same at every k-point. None of the orders that were searched is one.", "The remaining notes are on the crystal's structure and ground state.", "The magnetic order is undecided, since the lowest states are too close to rank with confidence."]}}